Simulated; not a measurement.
{"film": "amorphous In–Ga–Zn oxide (In:Ga:Zn = 4:1:1)", "defect": "one H in an oxygen vacancy", "method": "Plane-wave PAW DFT in VASP 6.6.1, with the potentials In_d, Ga_d_GW, Zn, O and H, at 450 eV, in a periodic amorphous cell of about 72 metal atoms, made self-consistent at the one k-point (¼, ¼, ¼). Each run begins with a rough one in PBEsol, which in a charged cell gives a BRMIX warning, as it starts from neutral atoms. Every run is a single point at a structure that r²SCAN relaxed in our DFT code, in a cell that a learned potential had quenched. A defect's structure is a minimum from a search about one site. It needn't be the lowest there, nor its charge the stable one. The cell has one defect for about 100 O, and a uniform background cancels any charge. Its O are matched to the perfect film's by the least movement, which also names any vacant site, and a distance from the defect is from the nearest of that site and its H. r²SCAN and LAK are meta-GGAs, and HSE06 is a screened hybrid. A hyperfine coupling, as ESR or ENDOR sees it, is between the cell's one unpaired electron and a nucleus, with the atoms at rest, scalar relativity and no spin–orbit coupling. It has an isotropic (Fermi contact) part and a dipolar one, and its principal values include both. The core's polarisation is included for O, and left out for the metals. The nuclear g-factors are 5.586 for ¹H, −0.758 for ¹⁷O, 1.231 for ¹¹⁵In, 1.344 for ⁶⁹Ga and 0.350 for ⁶⁷Zn, from PySCF's table. An atom's spin is that within its own sphere, so the atoms' spins add up to less than one, and H's small sphere holds only about 37% of a neutral H atom's. The spread is the share of the atoms over which the spin lies, by the participation ratio of their spins' sizes. The pattern's standard deviation is that in field of all the ESR lines together, resolved splittings included, from the couplings of all the cell's In, Ga and H, taken as those isotopes, over all directions, at a g of 2 and in a much greater field. It isn't one line's width, and where one nucleus gives most of it, ESR may see separate lines. In, Ga and Zn count as bonded to O within 2.65, 2.35 and 2.5 Å, and to H within 2.45, 2.2 and 2.25, and H to O within 1.3.", "film's_making": "The film is modelled by 7 cubic, periodic and stoichiometric cells of 174 atoms, with no surface and no hydrogen of their own. A learned potential cooled each from a melt, at 10 K/ps from 1,900 to 700 K, at no pressure. 1 more of this film's cells was dropped for beginning to crystallise. r²SCAN relaxed the cells to zero pressure, though a cube keeps a shear stress of about 1 GPa, and aged them: it put a vacancy (neutral, and +2) or a proton at each O, or a hydride beside each metal atom, relaxed, undid that and relaxed again, and kept any form that was over 0.04 eV lower with no O–O or metal–metal bond. A wider search can still find lower ones. A sputtered or ALD film isn't made so, and its structure may differ.", "known_errors": "Such a form is almost never the stable one, and many sites have none. Of about 2,100, 99% lay over the mean of the two neighbouring charges in HSE06, and a neutral H atom by 1.7 to 3.2 eV. In eight small radicals in r²SCAN, each element's largest principal values were on average within 3% of those of PySCF with all electrons. In another, whose spin lies in a p orbital of O, r²SCAN's isotropic part there was 50% too large, and HSE06's 4%. At a Zn with spin in its d shell, the core's term that is left out can exceed the isotropic coupling. In six defects' cells in r²SCAN, four k-points moved the largest isotropic coupling by at most 3%, though in three the gap closed, so a larger cell, which wasn't tried, might not hold the electron so. LAK's and HSE06's values are at r²SCAN's structure, and would differ at their own. No second code has repeated a film.", "lab_check": "Against the largest principal values at ten nuclei, of interstitial Zn in ZnSe, H in CaF₂, muonium in MgO and the radicals ZnH, GaO and InO, HSE06's median miss was 5%, with eight within 30%, which passes our bars of 15% and three quarters. r²SCAN's was 5%, and LAK's 6%. But the only Ga and In among them, in GaO and InO, were 46 and 68% too small in HSE06, 30 and 44% in r²SCAN, and 10 and 12% in LAK. We found no measured coupling of a vacancy, or in a film.", "series": "Hyperfine couplings: single H atoms in oxygen vacancies in amorphous In–Ga–Zn oxide (In:Ga:Zn = 4:1:1)", "cell": {"name": "cell 5, site 103", "atoms_with_no_defect": "In48 Ga12 Zn12 O102", "side_Å": 13.17, "film's_density_g/cm³": 6.37}, "charge": "0", "hydrogen_is": "H on metal", "metals_about_the_vacant_site_in_the_perfect_film": "In3", "atoms_within_4_Å_of_the_defect_or_described_below,_by_their_numbers_in_this_cell,_xyz_in_Å": "the vacant site: 0.25 0.06 -0.06; H 173: 0.00 0.00 0.00; In 1: 0.39 -1.26 -1.39; In 22: -1.33 -0.91 1.27; O 100: -0.74 -2.59 -0.05; O 111: 2.55 -0.74 -1.43; In 47: 0.81 2.73 -0.82; O 165: -2.84 0.21 0.11; O 92: 2.15 2.10 0.59; O 158: -1.07 -0.52 -2.65; O 140: 0.42 -1.61 2.42; O 93: -0.84 2.13 -2.07; In 29: 3.34 0.40 0.16; Ga 52: 2.26 -1.12 2.05; O 102: -1.79 0.73 2.56; In 5: -2.53 0.85 -1.88; O 160: 2.36 -2.44 0.70; O 120: -0.79 3.36 0.40; In 45: -2.39 2.35 1.30; O 87: 1.97 2.14 -2.46; In 0: 0.65 -3.55 1.29; O 94: 1.15 -2.88 -2.36; Zn 71: 2.91 0.32 -2.99; In 4: 5.78 -2.45 0.78; O 83: 2.52 -0.41 3.72", "about_this_form": ["This form is a minimum in r²SCAN, but not in HSE06. Relaxing it in HSE06 in our DFT code led to another structure, with a move of 0.9 Å and a formation energy about 0.1 eV lower. All values here, HSE06's included, are at r²SCAN's structure.", "This form is a separate and much higher structure, and not the next lower charge's form with one electron fewer."], "electrons": "one more than O²⁻, OH⁻, H⁻ and H₂ need", "energy_over_the_mean_of_the_two_neighbouring_charges'_forms_in_HSE06_in_dft,_which_is_positive_if_this_form_is_never_the_stable_one_eV": 2.44, "spin's_spread": {"r²SCAN": 0.049, "LAK": 0.046, "HSE06": 0.043}, "atom_with_the_most_spin_in_its_sphere": {"r²SCAN": "Ga 52", "LAK": "Ga 52", "HSE06": "Ga 52"}, "nuclei,_which_are_any_H_and_the_atoms_with_the_most_spin_or_contact_density": [{"nucleus": "¹H of atom 173", "neighbours_(and_how_many_O_each_metal_has)": "In at 1.91 Å (4 O), In at 2.05 Å (5 O); nearest O at 2.70 and 2.85 Å", "spin_in_s,_p_and_d": {"r²SCAN": "0.005 0.000 0.000", "LAK": "0.004 0.000 0.000", "HSE06": "0.004 0.000 0.000"}, "isotropic_coupling_MHz": {"r²SCAN": 18.4, "LAK": 16.7, "HSE06": 15.1}, "principal_values_MHz": {"r²SCAN": [16.7, 17.0, 21.4], "LAK": [15.0, 15.3, 19.7], "HSE06": [13.3, 13.6, 18.6]}}, {"nucleus": "⁶⁹Ga of atom 52", "neighbours": "O at 1.83, 1.90 and 1.94 Å; nearest metal In at 2.66 Å", "from_the_defect_Å": 3.15, "in_the_perfect_film": "O at 1.91, 1.93, 1.94, 1.97 and 2.09 Å; nearest metal In at 3.04 Å", "moved_from_there_Å": 1.72, "spin_in_s,_p_and_d": {"r²SCAN": "0.052 0.068 0.024", "LAK": "0.056 0.074 0.024", "HSE06": "0.055 0.074 0.026"}, "isotropic_coupling_MHz": {"r²SCAN": 989, "LAK": 1064, "HSE06": 1025}, "principal_values_MHz": {"r²SCAN": [934, 944, 1088], "LAK": [1004, 1011, 1178], "HSE06": [969, 976, 1131]}}, {"nucleus": "¹¹⁵In of atom 29", "neighbours": "O at 2.08, 2.11, 2.11 and 2.24 Å; nearest metal Ga at 2.66 Å", "from_the_defect_Å": 3.11, "in_the_perfect_film": "O at 2.09, 2.11, 2.12, 2.24 and 2.32 Å; nearest metal Ga at 3.04 Å", "moved_from_there_Å": 0.71, "spin_in_s,_p_and_d": {"r²SCAN": "0.066 0.049 0.013", "LAK": "0.069 0.057 0.011", "HSE06": "0.080 0.053 0.015"}, "isotropic_coupling_MHz": {"r²SCAN": 2035, "LAK": 1992, "HSE06": 2215}, "principal_values_MHz": {"r²SCAN": [1973, 1975, 2158], "LAK": [1922, 1924, 2130], "HSE06": [2144, 2147, 2353]}}, {"nucleus": "¹⁷O of atom 160", "neighbours_(and_how_many_O_each_metal_has)": "Ga at 1.90 Å (3 O), In at 2.12 Å (5 O), In at 2.47 Å (6 O)", "from_the_defect_Å": 3.36, "in_the_perfect_film": "Ga at 1.94 Å (5 O), In at 2.11 Å (5 O), In at 2.13 Å (5 O)", "moved_from_there_Å": 0.96, "spin_in_s,_p_and_d": {"r²SCAN": "0.008 0.090 0.000", "LAK": "0.008 0.091 0.000", "HSE06": "0.008 0.091 0.000"}, "isotropic_coupling_MHz": {"r²SCAN": -68, "LAK": -72, "HSE06": -67}, "principal_values_MHz": {"r²SCAN": [-50, -50, -103], "LAK": [-55, -56, -105], "HSE06": [-49, -49, -104]}}, {"nucleus": "¹⁷O of atom 83", "neighbours_(and_how_many_O_each_metal_has)": "Ga at 1.83 Å (3 O), In at 2.16 Å (5 O), In at 2.20 Å (6 O)", "from_the_defect_Å": 4.43, "in_the_perfect_film": "Ga at 1.91 Å (5 O), In at 2.10 Å (5 O), In at 2.13 Å (5 O)", "moved_from_there_Å": 0.29, "spin_in_s,_p_and_d": {"r²SCAN": "0.005 0.076 0.000", "LAK": "0.006 0.081 0.000", "HSE06": "0.006 0.073 0.000"}, "isotropic_coupling_MHz": {"r²SCAN": -46.7, "LAK": -50.6, "HSE06": -44.6}, "principal_values_MHz": {"r²SCAN": [-31.2, -32.1, -76.8], "LAK": [-35.5, -36.0, -80.3], "HSE06": [-29.4, -30.3, -74.0]}}, {"nucleus": "¹¹⁵In of atom 47", "neighbours": "O at 2.04, 2.09, 2.12, 2.16 and 2.37 Å; nearest metal In at 2.98 Å", "from_the_defect_Å": 2.83, "in_the_perfect_film": "O at 2.10, 2.11, 2.11, 2.13 and 2.21 Å; nearest metal In at 3.24 Å", "moved_from_there_Å": 0.72, "spin_in_s,_p_and_d": {"r²SCAN": "0.004 0.003 0.001", "LAK": "0.004 0.003 0.001", "HSE06": "0.004 0.003 0.001"}, "isotropic_coupling_MHz": {"r²SCAN": 132, "LAK": 107, "HSE06": 110}, "principal_values_MHz": {"r²SCAN": [127, 128, 140], "LAK": [102, 104, 116], "HSE06": [105, 106, 118]}}, {"nucleus": "¹¹⁵In of atom 4", "neighbours": "O at 2.07, 2.08, 2.16, 2.18, 2.51 and 2.60 Å; nearest metal Zn at 3.01 Å", "from_the_defect_Å": 6.13, "in_the_perfect_film": "O at 2.09, 2.16, 2.20, 2.22, 2.35 and 2.45 Å; nearest metal Zn at 2.99 Å", "moved_from_there_Å": 0.1, "spin_in_s,_p_and_d": {"r²SCAN": "0.003 0.001 0.000", "LAK": "0.002 0.001 0.000", "HSE06": "0.003 0.001 0.000"}, "isotropic_coupling_MHz": {"r²SCAN": 88.4, "LAK": 64.5, "HSE06": 75.9}, "principal_values_MHz": {"r²SCAN": [86.3, 86.7, 92.3], "LAK": [62.4, 62.8, 68.4], "HSE06": [73.7, 73.9, 79.9]}}], "ESR_pattern's_standard_deviation_mT": {"whole": {"r²SCAN": 213.6, "LAK": 209.6, "HSE06": 231.7}, "without_the_nucleus_that_adds_most": {"r²SCAN": 44.3, "LAK": 45.3, "HSE06": 44.2}}, "run_times": ["r²SCAN single point with spin, and hyperfine couplings, in VASP (174 atoms): 1,528 s on 16 vCPUs (Intel Xeon).", "LAK single point with spin, and hyperfine couplings, in VASP (174 atoms): 2,192 s on 16 vCPUs (AMD EPYC).", "HSE06 single point with spin, and hyperfine couplings, in VASP (174 atoms): 7,285 s on 32 vCPUs (AMD EPYC)."]}